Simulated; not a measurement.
{"step": "Al(CH3)(Cp)* → Al(Cp)* + CH3*", "abbreviations": {"Cp": "cyclopentadienyl, C5H5"}, "face": "η₂-CuAl(001)", "about": "Part of a network of reactions for the thermal atomic layer deposition of CuAl on itself. The slab was cut from the crystal at rev-vdW-DF2's lattice (a = 12.064, b = 4.085, c = 6.914 Å), and is 11.3 Å thick, with its lowest 70% of atoms held and Al and Cu outermost. That cell is monoclinic, with β = 124.9°. In rev-vdW-DF2 it had the lowest surface energy of 43 endings of 6 low-index faces that aren't polar, each in its smallest cell, at chemical potentials midway between those of the film's equilibria with its two neighbouring solids. In rev-vdW-DF2's tests of this slab with Cl, CO and an adatom, a finer k-mesh than the energies' moved an energy of adsorption by up to 0.02 eV (1.6%), a wider cell (where the site was the same) by 0.01 eV (1.1%), and more held layers by 0.05 eV (3.6%), where the percentages are of those energies' mean size. The film is taken to be this form of the crystal, though it may grow in another, or be amorphous.", "method": "Plane-wave PAW DFT in our DFT code. rev-vdW-DF2 made the structures and vibrations, from starts that learned potentials proposed, and r²SCAN+rVV10, optB88-vdW and RPBE are single points on those structures. optB88-vdW is close kin to rev-vdW-DF2, so their agreement shows little, and RPBE has no dispersion, so it binds large fragments too weakly. A star marks what is adsorbed. Each fragment is alone in its cell on a clean face, where a film that grows is crowded and rough. Energies are electronic, with no zero-point energy unless they say so. The slab is Al60Cu55, with its lowest 80 atoms held, in a cell of 1.23 nm² by 30 Å, with a dipole correction. Its k-mesh is 2×2 shifted for structures and 3×3 shifted for energies, which are extrapolated from a Gaussian smearing of 0.2 eV. Each energy had a search for lower electronic states. rev-vdW-DF2's also tested for a magnet, and the other methods have spin only where it found one. Wavenumbers are with the slab held still, so by the reduced mass the stretch of a bond to one of its atoms is too low, by up to about half where that atom is much the lighter. Reactants and products are each at their lowest found, and apart, from runs that aren't among those timed here. Atoms count as bonded within 1.22 times the sum of their covalent radii plus 0.1 Å, and hollows of different stacking aren't told apart.", "search": "The learned potential PET-MAD began 18 scans and 40 guesses with the bonds half made, and refined the lowest, which it also tried at 24 other places. Another learned potential climbed from 32 copies of the lowest tops. DFT tried 4 of the lowest paths, and a lower one may exist. Moves between sites and conformers are taken to be faster than the step. One calculator jumped between all these structures, which is the likely cause of any warning on its trajectory's energy.", "known_errors": ["Against 15 barriers of small molecules on Ru, Rh, Ir and NiAl, derived from measurements (three are those of functionals that match molecular beams, one of them RPBE), the mean absolute error was 0.41 eV (46% of the mean size) in rev-vdW-DF2, 0.50 (55%) in r²SCAN+rVV10, 0.35 (39%) in optB88-vdW and 0.16 (18%) in RPBE. On average rev-vdW-DF2 put the 7 from the gas 0.56 eV (77%) too low, the 5 splittings on the surface 0.29 eV (31%) too low and the 3 recombinations 0.28 eV (22%) too high. In rev-vdW-DF2, 29 differences between them of over 0.2 eV (0.87 on average) were 58% off, and 86% had the right sign. So rev-vdW-DF2 missed our pass mark (0.2 eV and 25%, with differences under 50% off and 85% right in sign). RPBE met it. Trends between faces are barely tested. No measured case had a halogen, a precursor or a large ligand, or was on Mo or a silicide.", "In all 26 whole reactions that were checked against tabulated enthalpies (of metal halides, carbonyls and RuO₄), all four methods put the way from the gaseous precursor to the film too far uphill, by a mean 1.6 to 1.9 eV a molecule (47% to 57% of the mean size). Their spread doesn't show this error, and how it's shared among the steps is unknown.", "A random 162 steps were searched again on PET-MAD alone, about three times as hard and from another seed. In rev-vdW-DF2 its top was over 0.1 eV lower (about 14% of a typical barrier) in 24, and that much higher in 11. Only 10 of the lower ones were converged saddles that lead to the products, and those were at most 0.5 eV lower.", "As a test of the program alone, VASP made r²SCAN+rVV10 single points on the same structures for 1099 steps of smaller fragments without spin. Its barriers differed from our DFT code's by a mean 0.004 eV (0.6% of their mean size), and by at most 0.03."], "outcome": "The top is a saddle that was converged on DFT's forces, with a negative curvature along its mode. DFT relaxations from its two sides gave the structures before and after it. Those could stop at 0.05 eV/Å, so either may be a shelf and no true minimum.", "top_above_the_reactants_eV": {"rev-vdW-DF2": 0.39, "r²SCAN+rVV10": 0.31, "optB88-vdW": 0.46, "RPBE": 0.1, "range": "0.36 eV, 114% of their mean size (0.15 eV without RPBE)"}, "reaction_energy_eV": {"rev-vdW-DF2": 0.01, "r²SCAN+rVV10": 0.05, "optB88-vdW": 0.04, "RPBE": -0.55, "range": "0.60 eV, 369% of their mean size (0.04 eV without RPBE)", "signs": "differ, but only by RPBE's"}, "rates": {"about": "By transition-state theory, at kT/h over the highest in free energy of the top and the two sides, with no tunnelling, diffusion or count of equivalent paths. Where two fragments meet, a constant is per site, and is to be multiplied by both coverages. The adsorbate's atoms vibrate harmonically on a rigid slab, with imaginary modes and those under 50 cm⁻¹ raised to that, which understates the entropy of what is loosely bound.", "°C": [200, 300, 400], "forward": {"rev-vdW-DF2_zero_point_change_to_the_top_eV": 0.03, "rev-vdW-DF2_prefactor_over_the_top_at_300_°C_per_s": "7.3e+13", "log10_rate_constant_per_s": {"rev-vdW-DF2": [9.3, 10.1, 10.7], "r²SCAN+rVV10": [10.2, 10.9, 11.4], "optB88-vdW": [8.5, 9.5, 10.2], "RPBE": [12.4, 12.7, 13.0], "range": [3.9, 3.2, 2.8], "range_without_RPBE": [1.7, 1.4, 1.2]}}, "backward": {"rev-vdW-DF2_zero_point_change_to_the_top_eV": -0.02, "rev-vdW-DF2_prefactor_over_the_top_at_300_°C_per_s": "8.1e+11", "log10_rate_constant_per_s": {"rev-vdW-DF2": [8.0, 8.7, 9.2], "r²SCAN+rVV10": [9.4, 9.8, 10.1], "optB88-vdW": [7.6, 8.3, 8.9], "RPBE": [5.2, 6.4, 7.2], "range": [4.2, 3.4, 2.9], "range_without_RPBE": [1.8, 1.5, 1.2]}}}, "in_rev-vdW-DF2": {"apart": {"Al(CH3)(Cp)*": "Al to 2 Al and 1 Cu; C to 1 Al (×3)", "Al(Cp)*": "Al to 3 Al and 1 Cu", "CH3*": "C to 1 Al"}, "along_the_path": {"before": {"eV_against_the_top_on_the_structures_mesh": -0.09, "parting_Al1–C2_Å": 2.11, "bonded": "Al to 3 Al and 2 Cu; C to 1 Al (×2)"}, "top": {"eV_against_the_top_on_the_structures_mesh": 0.0, "parting_Al1–C2_Å": 2.58, "bonded": "Al to 3 Al and 2 Cu; C to 1 Al"}, "after": {"eV_against_the_top_on_the_structures_mesh": -0.29, "parting_Al1–C2_Å": 3.71, "bonded": "Al to 2 Al; C to 1 Al"}}, "at_the_top": {"bonds_to_the_slab_Å": {"Al1–Al(s)": [2.57, 2.85, 2.87], "Al1–Cu(s)": [2.94, 2.98], "C2–Al(s)": [2.07]}, "own_bonds_Å": {"Al1–C6": 2.12, "Al1–C8": 2.4, "C6–C8": 1.45, "C8–C10": 1.41, "C10–C12": 1.41, "Al1–C14": 2.47, "C6–C14": 1.44, "C12–C14": 1.41}, "bader_charge_e": -0.69, "bader_charges_e": {"Al1": 0.8, "C2": -0.8, "C6": -0.42, "C8": -0.22, "C10": -0.07, "C12": -0.06, "C14": -0.14}, "work_function_eV": {"clean": 4.09, "with_it": 3.98}, "d_band_centre_of_the_bonded_atoms_when_clean_eV": -3.59, "largest_move_of_a_slab_atom_Å": 0.4, "wavenumbers_cm-1": "61i 41 53 65 92 102 125 138 155 181 197 403 412 545 577 585 650 747 752 781 821 828 851 881 989 995 1051 1054 1112 1153 1239 1324 1346 1384 1398 1415 1437 2896 2965 3014 3105 3111 3123 3128 3143", "structure_Å": "Al1 0.00 0.00 1.73; C2 -2.33 0.98 2.23; H3 -1.67 1.82 2.50; H4 -2.35 0.23 3.04; H5 -3.35 1.40 2.19; C6 0.14 -0.93 3.64; H7 -0.75 -1.52 3.86; C8 1.37 -1.45 3.08; H9 1.51 -2.46 2.72; C10 2.35 -0.45 3.21; H11 3.37 -0.52 2.84; C12 1.78 0.67 3.86; H13 2.27 1.62 4.04; C14 0.43 0.38 4.13; H15 -0.28 1.05 4.62; Cu(s) -0.28 -0.18 -1.19; Al(s) 0.95 1.81 0.18; Cu(s) -1.34 -2.03 0.02; Al(s) 1.12 -1.94 -0.05; Al(s) -2.43 0.29 0.28"}}, "run_times": ["a search for a fragment's poses with the learned potential PET-MAD (130 atoms): 1,612 s on 16 vCPUs (AMD EPYC).", "a search for a step's saddles with the learned potential PET-MAD (130 atoms): 3,461 s on 16 vCPUs (Intel Xeon).", "rev-vdW-DF2 search for a saddle and its ends in our DFT code, with the learned potential PET-MAD choosing the steps, 2 runs (130 atoms): 746 to 2,330 s each on 16 vCPUs (AMD EPYC, Intel Xeon).", "rev-vdW-DF2 relaxation of a slab in our DFT code (115 atoms): 109 s on 16 vCPUs (Intel Xeon).", "rev-vdW-DF2 single point on a slab in our DFT code, with a search for lower electronic states, 3 runs (115 to 130 atoms): 36 to 595 s each on 16 vCPUs (AMD EPYC).", "r²SCAN+rVV10 single point on a slab in our DFT code, with a search for lower electronic states, 2 runs (115 to 130 atoms): 228 to 494 s each on 16 vCPUs (AMD EPYC, Intel Xeon).", "optB88-vdW single point on a slab in our DFT code, with a search for lower electronic states, 2 runs (115 to 130 atoms): 135 to 177 s each on 16 vCPUs (Intel Xeon).", "RPBE single point on a slab in our DFT code, with a search for lower electronic states, 2 runs (115 to 130 atoms): 68 to 85 s each on 16 vCPUs (AMD EPYC).", "searches for saddles and their ends with a learned potential, and not DFT (130 atoms): 25 s on one shared H100.", "rev-vdW-DF2 force constants of an adsorbate by finite differences in our DFT code, 3 runs (130 atoms): 902 to 2,386 s each on 16 vCPUs (AMD EPYC, Intel Xeon)."]}